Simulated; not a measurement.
{"formula": "TiPd3", "space_group": "P6_3/mmc", "property": "relaxed structure and ground state", "method": {"name": "B3LYP", "program": "dft", "in_general": "The crystal is relaxed with density functional theory in a plane-wave PAW code, using B3LYP, a hybrid functional that was fitted to molecules, with a fifth of exact exchange, with spin. DFT starts from a learned potential's guess (PET-MAD or PET-OMat) where that lies near the starting structure, and from the starting structure too where the guess goes far. A few collinear magnetic orders are tried wherever a moment survives, and the relaxation keeps the starting symmetry unless such an order lowers it. All this is at 0 K, for perfectly ordered crystals, without zero-point energy, spin–orbit coupling, a Hubbard U or long-range dispersion forces. Here r²SCAN relaxes each crystal first and searches its magnetic orders. B3LYP then relaxes it again on a coarser k-mesh, and its energy is corrected to the usual mesh by the change that r²SCAN shows between the two. In HSE06, where we tested it, that leaves an error of about 2 meV per atom in an insulator, and up to 20 in a metal. Where both functionals give a crystal no moments and a gap of over 0.15 eV, and r²SCAN shows that the coarser mesh displaces its structure, that is corrected in the same way."}, "notes": ["B3LYP began from r²SCAN's result, and ran on a coarser k-mesh. Its energy is corrected to the usual mesh by the change that r²SCAN shows between the two, which in a metal leaves it uncertain by 5 to 20 meV per atom."], "values": {"volume_Å3_per_atom": 15.36, "density_g_per_cm3": 9.92, "band_gap_eV": 0.0, "magnetic_order": "none"}, "structure": {"cell": {"a": 5.583, "c": 9.104}, "sites": [["Ti", "2a", 0, 0, 0], ["Ti", "2c", "1/3", "2/3", 0.25], ["Pd", "6g", 0.5, 0, 0], ["Pd", "6h", 0.8344, 0.6688, 0.25]], "relaxed_in": "B3LYP", "starting_structure": "a calculated one from the Materials Project", "before_relaxation": {"space_group": "P6_3/mmc", "cell": {"a": 5.514, "c": 8.99}, "sites": [["Ti", "2a", 0, 0, 0], ["Ti", "2c", "1/3", "2/3", 0.25], ["Pd", "6g", 0.5, 0, 0], ["Pd", "6h", 0.8335, 0.667, 0.25]]}}, "notes_on_the_results": {"notes": ["Relaxed TiPd₃: space group P6_3/mmc, 16 atoms in the primitive cell, 15.36 Å³ per atom, 9.92 g/cm³", "Neighbours: Ti1 has 12 Pd (6 at 2.78 and 6 at 2.79 Å) [cuboctahedron]. Ti2 has 12 Pd at 2.79 Å [anticuboctahedron]. Pd1 has 4 Ti at 2.79 Å and 8 Pd at 2.79 Å [cuboctahedron]. Pd2 has 8 Pd (2 at 2.77, 4 at 2.79 and 2 at 2.81 Å) and 4 Ti (2 at 2.78 and 2 at 2.79 Å) [anticuboctahedron]. The shortest Ti–Ti distance is 3.95 Å.", "Formation energy: −0.709 eV per atom, from hcp Ti (space group P6_3/mmc) and fcc Pd (space group Fm-3m, ferromagnetic in the lowest state that our search found in B3LYP, unlike the real metal).", "Magnetism: no moments. No lower state with moments came from a search in r²SCAN, or from a start with high spins in B3LYP.", "r²SCAN had relaxed the crystal to 14.76 Å³ per atom.", "Band gap (B3LYP): none, so it is a metal."]}, "run_times": {"this_calculation": ["r²SCAN single point, 7 runs (16 atoms): from 5 s (75 k-points) to 30 s (486 k-points) on 4 vCPUs (AMD EPYC), summing to 2.2 min.", "r²SCAN relaxation (16 atoms, 245 k-points, 5 steps): 10 s on 16 vCPUs (AMD EPYC).", "B3LYP single point (16 atoms, 75 k-points): 2.1 min on 16 vCPUs (Intel Xeon).", "B3LYP single point, 2 runs (16 atoms, 75 k-points, spin-polarised): 4.5 to 6.8 min each on 32 vCPUs (Intel Xeon).", "B3LYP relaxation (16 atoms, 75 k-points, 5 steps): 8.8 min on 16 vCPUs (AMD EPYC).", "Together these used 9.1 vCPU-hours."]}}